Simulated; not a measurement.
{"formula": "AcBr3", "space_group": "P6_3/m", "property": "Bader charges", "method": {"name": "r²SCAN+rVV10, with Bader's analysis of the density", "program": "our DFT code", "known_error": "In our tests on over 100 crystals, our DFT code's and VASP's mean charges of an element differed by 0.01 e in the median, and by about 0.3 e at most, in perchlorates, where our DFT code's match a calculation with all the electrons."}, "notes": ["A Bader charge is not an oxidation state: in a salt it's usually smaller, and in an alloy it also counts how the atoms share the space.", "Our own script averages the atoms' charges, and gives any maximum of the density on a bond between two like atoms of a non-metal or metalloid to those atoms.", "The values leave out spin–orbit coupling.", "The remaining notes are on the crystal's structure and ground state.", "The gap of a halide in r²SCAN+rVV10 is typically 25 to 35% too narrow, by our tests.", "With spin–orbit coupling a gap in r²SCAN+rVV10 is usually too narrow, so it needn't be nearer the real one than the gap without."], "caution": "The crystal's structure or ground state is in some doubt; see the notes after the results.", "values": {"mean_charges_e": {"Ac": 2.18, "Br": -0.73}, "mean_basin_volumes_Å3": {"Ac": 23.9, "Br": 34.8}}, "structure": {"cell": {"a": 8.08, "c": 4.707}, "sites": [["Ac", "2c", "1/3", "2/3", 0.25], ["Br", "6h", 0.3826, 0.0857, 0.25]], "relaxed_in": "r²SCAN+rVV10", "starting_structure": "a measured one from the Crystallography Open Database"}, "ground_state": {"method": "r²SCAN+rVV10", "program": "our DFT code", "energy_above_hull_meV_per_atom": 0, "magnetic_order": "none"}, "notes_on_the_results": {"notes": ["The basins leave out 4% of the cell, where the density is under 0.001 electrons per bohr³.", "The remaining notes are on the crystal's structure and ground state.", "Only estimates put some other structures of this formula higher, so one may still be lower. They rest partly on a stored DFT result in our DFT code's r²SCAN+D4, shifted by a fit to the scale of our DFT code's r²SCAN+rVV10, and partly on a structure that a learned potential relaxed, and DFT didn't."]}, "run_times": {"this_property": ["Our DFT code, r²SCAN+rVV10 single point with Bader charges (8 atoms, 200 k-points): 27 s on 4 vCPUs (AMD EPYC)."]}}